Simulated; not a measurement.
{"formula": "KSb", "space_group": "P2_1/c", "property": "the gap in a hybrid whose share of exact exchange follows the crystal's screening", "method": {"name": "a dielectric-dependent hybrid, starting from the crystal as relaxed in r²SCAN+rVV10", "program": "dft", "run_in": "DD-r²SCANH with spin–orbit coupling", "in_general": "DD-r²SCANH is r²SCAN with a share 1/ε∞ of exact exchange at every range. Elements beyond Ni bring spin–orbit coupling, except beside some lanthanides. Zero-point motion, narrowing wide gaps by up to 1 eV, is omitted. Allowing for both, over 39 solids (Riemelmoser et al., 2026, Nat. Commun. 17, 8323) its mean error was 0.1 eV for gaps under 4.5 eV and 0.4 above. HSE06 rivals it only below 2 eV. The DFT code gives the permittivity and the levels, and our own scripts find the band edges among them.", "caveats": ["This hybrid has no fitted number, but its authors chose r²SCAN as its base by agreement with measured band gaps, and this crystal may have been among those compared."]}, "caution": "Some of these results are doubtful; see the notes after them.", "values": {"band_gap_by_DD-r²SCANH_in_eV": 1.48, "excess_of_the_least_direct_gap_over_the_band_gap_by_DD-r²SCANH_in_eV": 0.02, "electronic_permittivity_by_r²SCAN": 7.24}, "structure": {"cell": {"a": 7.149, "b": 6.932, "c": 13.352, "beta": 115.02}, "sites": [["K", "4e", 0.2205, 0.0992, 0.3313], ["K", "4e", 0.2403, 0.6675, 0.5325], ["Sb", "4e", 0.3175, 0.1677, 0.6217], ["Sb", "4e", 0.3207, 0.5995, 0.2869]], "relaxed_in": "r²SCAN+rVV10", "starting_structure": "a measured one from the Crystallography Open Database"}, "notes_on_the_results": {"notes": ["The DFT code calculated the crystal as relaxed in r²SCAN+rVV10, with no atom moved, in the dielectric-dependent hybrid DD-r²SCANH, which here is r²SCAN with 13.8% exact exchange at every range.", "That share is the inverse of the electronic permittivity, which by perturbation theory in r²SCAN is 7.24, the mean of the principal values 5.78, 6.34 and 9.59. One share is a rough description of screening that differs so much by direction.", "Band gap in DD-r²SCANH, with spin–orbit coupling: 1.48 eV, indirect, from a point near k = (0.17, 0, 0.25) to a point near k = (0.25, 0, −0.06). At their nearest, the two edges' k-points lie 0.14 Å⁻¹ apart. The least direct gap is 1.50 eV, at a point near k = (0.23, 0, −0.01). Without the coupling the band gap is 1.53 eV. The change that the coupling makes was found on a coarser k-mesh. Here k is in the reciprocal axes of the conventional cell."]}, "run_times": {"this_calculation": ["r²SCAN DFPT permittivity and Born charges with their ground state (16 atoms, 48 k-points, further k-points of its own for the field's response): 3.3 min on 16 vCPUs (Intel Xeon).", "r²SCAN-based global hybrid single point (16 atoms, 24 k-points): 66 s on 32 vCPUs (AMD EPYC).", "r²SCAN-based global hybrid single point (16 atoms, 8 k-points): 84 s on 16 vCPUs (AMD EPYC).", "r²SCAN-based global hybrid single point with band energies (16 atoms, 24 k-points, bands at 6 k-points): 1.9 min on 32 vCPUs (AMD EPYC).", "r²SCAN-based global hybrid single point with band energies (16 atoms, 8 k-points, bands at 7 k-points): 2.2 min on 16 vCPUs (AMD EPYC).", "r²SCAN+SOC single point with band energies (16 atoms, 24 k-points, with a search for the band edges over many further k-points): 17 s on 16 vCPUs (AMD EPYC).", "r²SCAN-based global hybrid+SOC single point with band energies (16 atoms, 8 k-points, bands at 4 k-points): 20 min on 32 vCPUs (AMD EPYC).", "Together these used 14 vCPU-hours."]}}